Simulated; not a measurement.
{"formula": "Hf4In2CP", "space_group": "P-3m1", "property": "Bader charges", "method": {"name": "r²SCAN, with Bader's analysis of the density", "program": "our DFT code", "known_error": "In our tests on over 100 crystals, our DFT code's and VASP's mean charges of an element differed by 0.01 e in the median, and by about 0.3 e at most, in perchlorates, where our DFT code's match a calculation with all the electrons."}, "notes": ["Sites are numbered by element in the order of the structure's list, and are given only where an element's atoms differ by 0.05 e or more.", "A Bader charge is not an oxidation state: in a salt it's usually smaller, and in an alloy it also counts how the atoms share the space.", "Our own script averages the atoms' charges, and gives any maximum of the density on a bond between two like atoms of a non-metal or metalloid to those atoms.", "Electrons between the atoms, as in an electride, count as an atom's unless the density has a maximum there.", "The values leave out spin–orbit coupling."], "structure": {"cell": {"a": 3.406, "c": 15.145}, "sites": [["Hf", "2d", "1/3", "2/3", 0.0795], ["Hf", "2d", "1/3", "2/3", 0.3997], ["In", "2d", "1/3", "2/3", 0.7601], ["C", "1a", 0, 0, 0], ["P", "1b", 0, 0, 0.5]], "relaxed_in": "r²SCAN", "starting_structure": "a calculated one from the Open Quantum Materials Database"}, "values": {"mean_charges_e": {"Hf": 1.52, "In": -0.91, "C": -2.32, "P": -1.92}, "charges_of_unlike_sites_e": {"Hf1": 1.64, "Hf2": 1.39}, "mean_basin_volumes_Å3": {"Hf": 15.1, "In": 28.3, "C": 15.1, "P": 20.2}}, "ground_state": {"method": "r²SCAN", "program": "our DFT code", "energy_above_hull_meV_per_atom": 50, "magnetic_order": "none"}, "run_times": {"this_property": ["Our DFT code, r²SCAN single point with Bader charges (8 atoms, 900 k-points): 34 s on 4 vCPUs (AMD EPYC)."]}}